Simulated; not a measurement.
{"formula": "K2ZnPo2", "space_group": "Ibam", "property": "electric field gradients and quadrupole couplings", "method": {"name": "r²SCAN+rVV10", "program": "dft", "known_error": "In our tests on 74 crystals, 83 quadrupole couplings of various elements lay typically 10% from the measured ones, and within 25% four times in five, though small ones can be far off."}, "notes": ["The gradients are for atoms at rest. Vzz is the tensor's principal value of largest size. A coupling is the size of eQVzz/h, for the isotope's tabulated quadrupole moment Q (Stone, IAEA, INDC(NDS)-0833, 2021).", "Spin–orbit coupling is left out, which can move the gradients at and beside Po. In our tests it moved some heavy elements' by next to nothing, and Bi's in Bi₂Se₃ by over half.", "We haven't compared a gradient at Po with measurement, so the known error doesn't cover it.", "The remaining notes are on the crystal's structure and ground state.", "Nearly all the compounds of Po from which the hull is built are copies of like elements' compounds, so a missing competing phase is likelier than usual.", "Without spin–orbit coupling, the gap in r²SCAN+rVV10 of a compound of Pb, Bi or Po can be far wider than the real one, as it is in PbTe and Bi₂Te₃.", "With spin–orbit coupling a gap in r²SCAN+rVV10 is usually too narrow, so it needn't be nearer the real one than the gap without."], "caution": "Some of these results are doubtful; see the notes after them.", "structure": {"cell": {"a": 7.366, "b": 14.282, "c": 7.067}, "sites": [["K", "8j", 0.1871, 0.3615, 0], ["Zn", "4a", 0, 0, 0.25], ["Po", "8j", 0.1973, 0.1101, 0]], "relaxed_in": "r²SCAN+rVV10", "starting_structure": "a guess, made by putting other elements into another crystal's structure, with its cell estimated from like compounds, by learned potentials and a fit to DFT's volumes"}, "values": {"sites": {"K": {"Vzz_1e21_V_per_m2": 0.76, "asymmetry": 0.82, "isotope": "39K", "quadrupole_coupling_size_MHz": 1.11, "highest_NQR_line_MHz": 0.616}, "Zn": {"Vzz_1e21_V_per_m2": 0.45, "asymmetry": 0.39, "Vzz_axis": "along a", "isotope": "67Zn", "quadrupole_coupling_size_MHz": 1.32, "highest_NQR_line_MHz": 0.385}, "Po": {"Vzz_1e21_V_per_m2": -50.5, "asymmetry": 0.06}}}, "ground_state": {"method": "r²SCAN+rVV10", "program": "dft", "energy_above_hull_meV_per_atom": 0, "magnetic_order": "none"}, "notes_on_the_results": {"notes": ["Where the asymmetry is near 1, Vzz's sign and axis say little."]}, "run_times": {"this_property": ["r²SCAN+rVV10 single point with electric field gradients (10 atoms, 120 k-points): 26 s on 4 vCPUs (AMD EPYC)."]}}